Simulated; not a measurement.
{"formula": "La2AgAu4Ga3", "space_group": "P-4m2", "property": "optical response and colour of a metal", "method": {"name": "r²SCAN", "program": "dft", "known_error": "In our tests on 21 metals, its reflectance near 633 nm missed the measured one by 4 percentage points in the median, but by 19 to 28 in copper, TiN and AuAl₂, and in an earlier test by 38 in VN."}, "notes": ["The spectrum is that of independent particles, without local fields or spin–orbit coupling. The free electrons' damping isn't calculated, but taken as 0.1 eV. The transitions between bands are smeared by 0.1 eV, and their lifetimes, which would smooth peaks and dips, are left out.", "A reflectance is a flat surface's at normal incidence, and the colour is that of its mirror reflection in daylight. They and ε are means over polarisations. The film is free-standing and has that mean ε, and the sunlight is AM1.5G. The sphere is far smaller than the wavelength, and a value for a range is a mean over photon energy. The dip is the lowest clear local minimum from 390 to 750 nm, and its place is only rough.", "r²SCAN puts the filled d bands of Au too high, so any transitions from them begin too low, in a true metal by some tenths of an eV. r²SCAN misplaces the f levels of La, so the transitions from or to them are unreliable.", "The lowest plasmon is taken as the first energy at which ε₁ rises through zero with an ε₂ under 2, or under 5 if that zero is sharp. The strongest peak of energy loss can lie far higher. Over 8 eV ε₁ often grazes zero, so the plasmon can be many eV wide, and another zero could have counted. Its energy hasn't been tested against measurement."], "values": {"unscreened_plasma_energy_of_free_electrons_eV": 4.19, "least_unscreened_plasma_energy_over_polarisations_eV": 3.18, "polarisation_of_plasmon_and_onset": "across c", "lowest_plasmon_eV": 11.21, "interband_onset_eV": null, "reflectance_percent": {"450 nm": 43, "550 nm": 59, "633 nm": 62, "650 nm": 64}, "permittivity_at_633_nm": {"ε1": -8.4, "ε2": 15}, "dip_in_reflectance": {"wavelength_nm": 420, "reflectance_percent": 39}, "interband_ε2": {"0.5 eV": 90, "0.75 eV": 45, "1 eV": 31, "1.25 eV": 25, "1.5 eV": 22, "2 eV": 14, "3 eV": 8.8, "5 eV": 7.4}, "plasmonic_quality_−ε1/ε2_at_633_nm": 0.57, "colour_CIELAB": {"L*": 81, "a*": -1, "b*": 14, "C*": 14}, "sunlight_absorbed_by_an_opaque_piece_percent": 37, "daylight_through_a_10_nm_film_percent": 34, "width_of_hyperbolic_range_eV": 0.0, "absorption_of_a_small_sphere_in_water_um2_per_um3": {"400 to 700 nm": 24, "700 to 1350 nm": 5.1}, "mean_interband_ε2_from_800_to_2500_nm": 38}, "structure": {"cell": {"a": 4.498, "c": 10.543}, "sites": [["La", "2g", 0, 0.5, 0.2505], ["Ag", "1a", 0, 0, 0], ["Au", "1c", 0.5, 0.5, 0.5], ["Au", "1d", 0, 0, 0.5], ["Au", "2g", 0, 0.5, 0.8616], ["Ga", "1b", 0.5, 0.5, 0], ["Ga", "2g", 0, 0.5, 0.6251]], "relaxed_in": "r²SCAN", "starting_structure": "a calculated one from the Alexandria database"}, "ground_state": {"method": "r²SCAN", "program": "dft", "energy_above_hull_meV_per_atom": 44, "magnetic_order": "none"}, "notes_on_the_results": {"notes": ["The free electrons' plasma energy is 4.19 eV (4.6 across c and 3.2 along c). The plasmon is given for light polarised across c, where the crystal conducts best. That polarisation's ε₁ first rises through zero at 2.84 eV, but with an ε₂ of 8.8 that is too damped to count as a plasmon. The lowest zero that is sharp, or has little loss, is the plasmon at 11.21 eV.", "Up to 8 eV, the mean ε₂ of the transitions between bands has a local peak of 9.7 at 4.0 eV. For light polarised across c, the ε₂ of the transitions between bands is already over 1 at 0.3 eV, the lowest energy that is looked at, so no onset is given. A clear window, in which it stays under 1 just above the plasmon, is looked for only where the plasmon lies under 5 eV.", "At 633 nm, depending on the polarisation, it reflects 63% across c and 61% along c, a contrast of 2 points.", "Between 0.5 and 5 eV, a small sphere of it in water absorbs with its most prominent peak at 2.74 eV, where its cross-section for each volume is 35 μm² per μm³ and ε is −2.8 + 6.7i for the polarisation that absorbs most. By 5 eV that cross-section has risen further, to 69. The sphere's plasmon needs ε₁ near −3.5 and a small ε₂.", "From 3.54 eV to 4.13 eV, ε₁ is negative for one polarisation and positive for another, and that is the widest of several such stretches. But to count as hyperbolic it has to be larger in size than ε₂ in both, and no such range is 0.05 eV wide. Within that stretch it comes nearest at 3.99 eV, where ε is −0.70 + 10i across c and 0.64 + 9.1i along c."]}, "run_times": {"this_property": ["r²SCAN single point with independent-particle optics (10 atoms, 294 k-points, 147-point k-mesh for the optics, 166 bands, k·p interpolation between the k-points): 88 s on 4 vCPUs (AMD EPYC)."]}}